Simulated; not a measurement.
{"formula": "Sr2NbN3", "space_group": "C2/c", "property": "point defect", "of": {"defect": "interstitial Sr"}, "method": {"name": "HSE06 supercell at one k-point, with the atoms held where r²SCAN left them after a search in PBEsol, and corrected for its size", "program": "VASP 6.6.1, with our DFT code for the band gap and the permittivities, and pydefect 0.10.1 for the correction"}, "notes": ["Charges from +2 to 0 were calculated, in a supercell of 72 atoms whose images lie 10.6 Å apart. There, at one mean-value k-point, away from Γ, VASP relaxed seven defect structures with PBEsol, and then, with r²SCAN, the best at each charge that the defect held. A relaxation stops, often at its first step in the second functional, once it is predicted to gain under 4 meV more in the first or 8 meV in the second, and that gain is counted. One that runs out of steps may have up to 50 meV left. The size correction (after Kumagai and Oba) uses a static permittivity of 13.2 to 16.3 by axis.", "Only its likeliest places were calculated, so a lower one may have been missed. Only the nearest neighbours are listed, so longer bonds may be left out.", "The remaining notes are on the crystal's structure and ground state.", "The gap in r²SCAN is typically 20 to 30% too narrow, by our tests."], "caution": "Some of these results are doubtful; see the notes after them.", "values": {"host_band_gap_eV": 3.36, "stable_charges": [2, 1, 0], "further_charges_may_be_stable": true, "transition_levels": [{"charges": "+2/+1", "above_valence_band_eV": 2.33, "below_conduction_band_eV": 1.03}, {"charges": "+1/0", "above_valence_band_eV": 2.6, "below_conduction_band_eV": 0.76}]}, "structure": {"cell": {"a": 6.022, "b": 11.237, "c": 12.567, "beta": 92.53}, "sites": [["Sr", "8f", 0.2301, 0.1157, 0.4227], ["Sr", "8f", 0.2414, 0.2017, 0.8578], ["Nb", "8f", 0.2333, 0.4987, 0.3368], ["N", "4e", 0, 0.5874, 0.25], ["N", "4e", 0, 0.998, 0.25], ["N", "8f", 0.1669, 0.338, 0.3749], ["N", "8f", 0.2097, 0.0929, 0.0406]], "relaxed_in": "r²SCAN", "starting_structure": "a calculated one from the Materials Project"}, "ground_state": {"method": "r²SCAN", "program": "our DFT code", "energy_above_hull_meV_per_atom": 0, "magnetic_order": "none"}, "notes_on_the_results": {"notes": ["VASP then ran HSE06 on three of the defect's structures and on the perfect cell, with the atoms held. Those are the states that were stable in r²SCAN or might become so, and the hybrid hasn't tested any other charge. The valence-band top is the perfect cell's highest level, moved by r²SCAN's step from its k-point to the true top, and the gap of 3.4 eV is HSE06's by our DFT code.", "As the Fermi level rises through the gap, the defect's charge goes from +2 to +1, then 0. (+2/+1) lies 2.33 eV above the valence-band top and 1.03 eV below the conduction-band bottom. (+1/0) lies 2.60 eV above the valence-band top and 0.76 eV below the conduction-band bottom. No negative state was found to be stable in the gap.", "Counting from the valence-band top, the study from r²SCAN's energies, in the same gap, has (+2/+1) at 2.29 eV; (+1/0) at 2.60 eV.", "At a charge of +2, it has 3 N at 2.36 to 2.62 Å, and one Sr atom has moved 0.9 Å away from it. At a charge of +1, with one unpaired electron and 40% of the atoms' spin on one Nb, it has 4 N at 2.35 to 2.82 Å, and one Sr atom has moved 1.0 Å away from it. At a charge of 0, it has 4 N at 2.35 to 2.81 Å, and one Sr atom has moved 1.0 Å away from it.", "No run was made at a negative charge, since the search stops where PBEsol shows no level of the defect's own for more electrons, so such a state isn't ruled out.", "HSE06 often makes so wide a gap too narrow, by a few tenths of an eV or, in the widest, by over 2 eV, so levels may lie further from one edge or both than is given, and one just inside the true gap may be missed.", "The remaining notes are on the crystal's structure and ground state.", "Learned potentials relaxed some other structures of this formula and put them higher, and DFT didn't calculate them, so one may still be lower."], "on_the_method": {"known_error": "This sort of defect wasn't checked systematically, but donors' levels deeper than 0.1 eV were 0.3 eV from measured ones on average, and anion vacancies' 0.5 eV."}}, "run_times": {"this_property": ["Our DFT code, r²SCAN single point (24 atoms, 24 k-points): 12 s on 4 vCPUs (AMD EPYC).", "Our DFT code, HSE06 single point with band energies (24 atoms, 24 k-points, bands at 6 k-points): 3.8 min on 16 vCPUs (AMD EPYC).", "Our DFT code, r²SCAN single point with band energies (24 atoms, 50 k-points, bands at 4 k-points): 10 s on 16 vCPUs (AMD EPYC).", "Our DFT code, r²SCAN DFPT Γ-point phonons, permittivity and Born charges with their ground state (24 atoms, 40 k-points, further k-points of its own for the field's response): 2.0 min on 16 vCPUs (AMD EPYC).", "pydefect, finite-size charge corrections, 9 runs: 2 to 3 s each on 4 vCPUs (AMD EPYC), summing to 22 s.", "Its runs, timed or not, include those on the perfect crystal, and the semilocal search for the defect's structures."]}}